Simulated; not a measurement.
{"title": "As₂(g) → As₂*, on Si(001)-2×1, with its top layer of As", "sort": "adsorption of a growth species", "process": "epitaxy on Si from the vapour, or its doping, pretreatment or contamination", "equation": "As₂(g) → As₂*", "surface": "Si(001)-2×1, with its top layer of As: rows of dimers, eight to a cell. It is clean. In the equation, * marks a group on the surface.", "molecules": ["diarsenic"], "series": [{"series": "adsorption of a growth species, as the top layers change (reaction: As₂(g) → As₂*; crystal: Si; face: (001)-2×1; cover: none)", "what_changes": "the top layers", "here": "with its top layer of As"}, {"series": "adsorption of a growth species, as the reaction changes (crystal: Si; face: (001)-2×1; cover: none; top layers: with its top layer of As)", "what_changes": "the reaction", "here": "As₂(g) → As₂*"}], "method": {"slab": "The slab has 7 atomic layers, and was built at the bulk's r²SCAN+rVV10 lattice constants. Its lowest two layers are held, as is the underside's ending of H. The top's reconstruction and cover were chosen, and weren't tested against others. For this record DFT relaxed all but the 64 held atoms of the slab's 144 (Si₉₆As₁₆H₃₂), in a periodic cell of 15.37 by 15.37 Å at 90° (2.36 nm²) that is 25 Å high.", "dft": "Plane-wave PAW DFT in our DFT code, with a cutoff of 510 eV (around which the plane waves fade out), the single k-point (0.25, 0.25), Gaussian smearing of 0.02 eV and a dipole correction. Each gas is one molecule in a box, at the same cutoff. Structures were converged on r²SCAN+rVV10's own forces, to 0.03 eV/Å unless a doubt says otherwise, by our optimiser, in which a learned potential only chooses the next point. Each energy is then a single point with a search for lower electronic states, magnetic ones included. The values in HSE06-D3(BJ), rev-vdW-DF2, RPBE and ωB97M-V are such single points on r²SCAN+rVV10's structures, and not those methods' own minima or saddles. RPBE has no dispersion term, so can put a state that dispersion binds, as it does a large adsorbed molecule, far too high.", "search": "Where a state's sites or forms were searched, that was done with the potential PET-MAD (PET-MAD-S 1.6, learned from r²SCAN without spin), with D3(BJ) added. DFT relaxed the lowest few, and its lowest is given, passing over any that were seen to have split or swapped atoms. A lower form may exist. Further starts, with the molecule across two opened dimers, were built by rule. The potential also began with the molecule inside the surface's bonds, and from the forms that like molecules took on like faces."}, "known_errors": ["This sort of step hasn't been checked against measurements. Where 17 of our saddles' energies from the gas were set against experiments, mostly for small molecules on silicon and metals, r²SCAN+rVV10 was off by 0.38 eV on average (70% of their mean size), and too low in 16. On the same structures the error was 0.30 eV (55%) in rev-vdW-DF2, 0.28 eV (51%) in RPBE.", "On our structures, mostly of non-metals, VASP's single points repeated 133 of r²SCAN+rVV10's barriers to 0.008 eV on average (1% of their mean size), and 159 reaction energies to 0.012 eV (1%). A finer k-mesh moved such values by under 0.01 eV on average (under 1%), and by 0.17 eV at most.", "Energies are electronic ones, extrapolated to no smearing, with no zero-point, thermal or entropy terms and no spin–orbit coupling. They hold for this slab and coverage, and the slab's size wasn't varied for this case."], "doubts": ["Some of these results are doubtful; see the notes after them."], "values": [{"quantity": "adsorption energy", "definition": "The energy with the molecule in the lowest place that was found, less that of the surface and the molecule apart, so it's negative where it binds. No path from the gas was calculated.", "eV": {"r²SCAN+rVV10": -2.21, "HSE06-D3(BJ)": -2.58, "rev-vdW-DF2": -1.99, "RPBE": -1.2, "ωB97M-V": -2.02}, "agreement": "The slab's 4 methods with dispersion agree on the sign, and span 0.59 eV, or 27% of r²SCAN+rVV10's value. RPBE, without dispersion, has the same sign as r²SCAN+rVV10."}], "states": {"about": "All of these are r²SCAN+rVV10's, unless a key names another method. An atom's number is its place in the cell, and a bonded neighbour is any atom within about 1.3 times the sum of the covalent radii, which at a saddle can be a mere contact. Bader's charges are left out where their basins were doubtful, and on a slab with covalent bonds between like atoms, where their signs can mislead. Löwdin's are on another scale, and are too positive by the electrons that their orbitals miss, as their mean shows. A slab's gap and edges are those of the whole thin slab at its k-points, surface states and underside included, so they aren't the material's own. Those points omit Γ, so they can overstate even the slab's gap, and serve only to compare states. Where a molecule has no bound empty level, its LUMO is a state of its box. The dipole is the whole cell's, and is positive where its positive end is on top.", "each": [{"state": "the surface", "formula": "Si₉₆As₁₆H₃₂", "forms_relaxed_by_dft": 2, "loewdin_charges_e": {"mean of all atoms": 0.04}, "gap_eV": {"r²SCAN+rVV10": 1.83, "HSE06-D3(BJ)": 2.25}, "band_edges_from_the_vacuum_eV": {"r²SCAN+rVV10": {"highest_filled": -5.87, "lowest_empty": -4.05}, "HSE06-D3(BJ)": {"highest_filled": -6.08, "lowest_empty": -3.84}}, "dipole_e_Å": -0.67}, {"state": "As₂ in the gas", "formula": "As₂", "bonded_neighbours_Å": {"As1": "As2 2.09", "As2": "As1 2.09"}, "loewdin_charges_e": {"As1": 0.06, "As2": 0.06, "mean of all atoms": 0.06}, "homo_lumo_gap_eV": {"r²SCAN+rVV10": 3.47, "HSE06-D3(BJ)": 4.04}}, {"state": "As₂ on the surface", "formula": "Si₉₆As₁₈H₃₂", "forms_relaxed_by_dft": 11, "bonded_neighbours_Å": {"As145": "As1 2.50, As2 2.50, As146 2.55", "As146": "As14 2.50, As13 2.50, As145 2.55"}, "loewdin_charges_e": {"As145": 0.08, "As146": 0.08, "mean of all atoms": 0.04}, "gap_eV": {"r²SCAN+rVV10": 1.78, "HSE06-D3(BJ)": 2.2}, "band_edges_from_the_vacuum_eV": {"r²SCAN+rVV10": {"highest_filled": -5.78, "lowest_empty": -4.0}, "HSE06-D3(BJ)": {"highest_filled": -5.99, "lowest_empty": -3.79}}, "dipole_e_Å": -0.6, "positions_Å": "As1 -0.18 -0.09 15.19; As2 4.02 -0.09 15.19; As13 -0.18 -3.76 15.19; As14 4.02 -3.76 15.19; As145 1.92 -0.65 16.42; As146 1.92 -3.20 16.42"}]}, "notes_on_the_results": {"doubts": ["With the molecule on it, the slab's own As1–As2 and As13–As14 parted, so the adsorption energy includes that opening."]}, "run_times": ["relaxations with the learned potential PET-MAD and D3(BJ), 3 runs (146 atoms): 92 to 559 s each on 8 vCPUs (AMD EPYC, Intel Xeon).", "r²SCAN+rVV10 relaxation in our DFT code, with the learned potential PET-MAD choosing the steps, 13 runs (144 to 146 atoms): 183 to 666 s each on 16 vCPUs (AMD EPYC, Intel Xeon).", "r²SCAN+rVV10 single point in our DFT code, with a search for lower electronic states, 13 runs (144 to 146 atoms): 125 to 675 s each on 16 vCPUs (AMD EPYC, AMD EPYC 9755, Intel Xeon, Intel Xeon 6975P-C).", "rev-vdW-DF2 single point in our DFT code, with a search for lower electronic states, 2 runs (144 to 146 atoms): 100 to 149 s each on 16 vCPUs (AMD EPYC, Intel Xeon).", "RPBE single point in our DFT code, with a search for lower electronic states, 2 runs (144 to 146 atoms): 123 to 186 s each on 16 vCPUs (Intel Xeon).", "HSE06-D3(BJ) single point in our DFT code, with a search for lower electronic states (144 atoms): 1,357 s on 16 vCPUs (Intel Xeon Platinum 8375C).", "a run of our DFT code that needed more memory (144 atoms): 3,119 s on 16 vCPUs (Intel Xeon).", "ωB97M-V single point in our DFT code, with a search for lower electronic states (144 atoms): 4,180 s on 32 vCPUs (Intel Xeon).", "r²SCAN+rVV10 relaxation of a molecule in our DFT code, with the learned potential PET-MAD choosing the steps (2 atoms): 14 s on 8 vCPUs (AMD EPYC).", "r²SCAN+rVV10 single point of a molecule in our DFT code, with a search for lower electronic states (2 atoms): 20 s on 8 vCPUs (AMD EPYC).", "rev-vdW-DF2 single point of a molecule in our DFT code, with a search for lower electronic states (2 atoms): 10 s on 8 vCPUs (AMD EPYC).", "RPBE single point of a molecule in our DFT code, with a search for lower electronic states (2 atoms): 8 s on 8 vCPUs (AMD EPYC).", "HSE06-D3(BJ) single point of a molecule in our DFT code, with a search for lower electronic states (2 atoms): 11 s on 8 vCPUs (AMD EPYC).", "ωB97M-V single point of a molecule in our DFT code, with a search for lower electronic states (2 atoms): 32 s on 8 vCPUs (AMD EPYC).", "HSE06-D3(BJ) single point in our DFT code, with a search for lower electronic states (146 atoms): 34 s on one H100.", "ωB97M-V single point in our DFT code, with a search for lower electronic states (146 atoms): 96 s on one H100."]}